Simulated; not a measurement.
{"formula": "Zr2TiGa", "space_group": "P4/mmm", "property": "plasma frequency and Fermi velocity", "method": {"name": "r²SCAN", "program": "The DFT code and BoltzTraP2 26.3.1", "known_error": "In our tests on 28 metals, its plasma frequencies missed the measured ones by 13% in the median and were mostly too high, most of all in the magnets Fe and FeSn, at 1.7 and 2.6 times the measured."}, "notes": ["BoltzTraP2 interpolated the bands from 324 irreducible k-points. The sums over the Fermi surface are at 300 K, without spin–orbit coupling. The plasma frequency is Drude's, unscreened. All electrons are taken to have one mean free path λ, which isn't calculated. Correlations that make electrons heavier are left out.", "These are the figures of the magnetic order that is given, and can change much with that order."], "caution": "The crystal's structure or ground state is in some doubt; see the notes after the results.", "structure": {"cell": {"a": 4.5, "c": 3.863}, "sites": [["Zr", "2e", 0, 0.5, 0.5], ["Ti", "1a", 0, 0, 0], ["Ga", "1c", 0.5, 0.5, 0]], "relaxed_in": "r²SCAN", "starting_structure": "a calculated one from the Alexandria database"}, "values": {"plasma_frequency_eV": 2.36, "rms_fermi_velocity_1e5_m_per_s": 3.23, "resistivity_times_mean_free_path_1e-16_ohm_m2": 30.2, "lowest_plasma_frequency_eV": 2.34, "highest_plasma_frequency_eV": 2.37, "resistivity_times_mean_free_path_along_best_axis_1e-16_ohm_m2": 29.8, "resistivity_times_mean_free_path_along_worst_axis_1e-16_ohm_m2": 30.4}, "ground_state": {"method": "r²SCAN", "program": "dft", "energy_above_hull_meV_per_atom": 66, "magnetic_order": "antiferromagnetic"}, "notes_on_the_results": {"notes": ["The plasma frequency is 2.37 eV in the ab plane and 2.34 along c, with a root mean square of 2.36. On their own k-mesh, these sums have 0.40 states per eV and atom at the Fermi level.", "The resistivity times λ is 30.4 × 10⁻¹⁶ Ω m² in the ab plane and 29.8 along c, with a harmonic mean of 30.2.", "The remaining notes are on the crystal's structure and ground state.", "Only some starts reach its moments, and DFT often gives such a metal moments that the real one lacks, so this one's may not be real."]}, "run_times": {"this_property": ["r²SCAN single point with band energies, 5 runs (8 atoms, 576 k-points, spin-polarised): from 14 s (bands at 60 k-points) to 32 s (bands at 320 k-points) on 16 vCPUs (AMD EPYC), summing to 1.9 min.", "BoltzTraP2, band interpolation and Boltzmann transport, 3 runs (8 atoms, 12 bands): from 4 s (60 irreducible k-points) to 6 s (324 irreducible k-points) on 4 vCPUs (AMD EPYC), summing to 15 s.", "Together these used 31 vCPU-minutes."]}}